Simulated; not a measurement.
{"formula": "LiI", "space_group": "P6_3mc", "property": "lattice thermal conductivity", "of": {"temperature_K": 600}, "method": {"name": "the phonons' Boltzmann equation with three-phonon, four-phonon and isotope scattering, and wave-like tunnelling between branches, on forces from r²SCAN+rVV10", "program": "The DFT code, phono3py 4.13 and FourPhonon 1.3, with our own scripts for the force constants", "known_error": "In our tests near 300 K, some in PBEsol, crystals that were too anharmonic for this method or had imaginary modes came out at 0.3 to 4 times the measured value."}, "notes": ["Wavevectors q are in the reciprocal axes of the conventional cell.", "The values leave out spin–orbit coupling.", "The remaining notes are on the crystal's structure and ground state.", "The gap of a halide in r²SCAN+rVV10 is typically 25 to 35% too narrow, by our tests.", "With spin–orbit coupling a gap in r²SCAN+rVV10 is usually too narrow, so it needn't be nearer the real one than the gap without."], "caution": "Some of these results are doubtful; see the notes after them.", "values": {"conductivity_W_per_m_K": null}, "structure": {"cell": {"a": 4.503, "c": 7.311}, "sites": [["Li", "2b", "1/3", "2/3", 0], ["I", "2b", "1/3", "2/3", 0.377]], "relaxed_in": "r²SCAN+rVV10", "starting_structure": "a calculated one from the Materials Project"}, "ground_state": {"method": "r²SCAN+rVV10", "program": "dft", "energy_above_hull_meV_per_atom": 0, "magnetic_order": "none"}, "notes_on_the_results": {"notes": ["The conductivity isn't settled, since in displacements as large as thermal motion's at 600 K the cubic forces are 50.7% of the harmonic ones, and we trust force constants of the lattice at rest only up to 30%. The fitted force constants give no imaginary phonon.", "Its phonons' widths are on average 16.1% of their frequencies, counting none as over 100%, where we trust this perturbation theory only up to 8%. Without four-phonon scattering, whose calculated rates are unsure once they are so high, the mean width would be 4.0%. The solution itself came to 1.21 W/(m K), as a mean over directions. That and the figures below may be far off, and count as no values. In our tests, crystals that were too anharmonic mostly came out at 0.4 to 0.9 times their measured conductivities, but CuI at 4 times. The force constants were fitted to the forces in 108 randomly displaced supercells, with Born charges found by perturbation theory with r²SCAN.", "By direction, the solution came to 1.15 W/(m K) in the plane of a and b, and 1.33 along c.", "The heat capacity is 1.26 MJ/(m³ K). In displacements as large as classical thermal motion's, the cubic forces are 51% of the harmonic ones. The strongest bonds set that figure, which says little of a loosely held atom. Over all the modes, most of which carry little heat, the phonons' widths are on average 16.1% of their frequencies, and would be 4.0% without four-phonon scattering. Four-phonon collisions make 52% of the scattering of those that carry the heat.", "Half of the heat is carried by phonons below 29 cm⁻¹, and nine tenths below 56, in a spectrum that reaches 338 and whose widest gap runs from 84 to 263. Half is carried by free paths of over 10 nm, in modes that hold 2.8% of the heat capacity. Half is carried by phonons that are faster than 1.2 km/s, and half by those that live longer than 7.1 ps. These medians follow whichever modes still carry the heat, so more scattering can raise them.", "By frequency, in steps of 10 cm⁻¹ from zero, the shares of the heat are 6, 26, 21, 18, 14, 7 and 3%, with 5% above 70. By branch, counted from the lowest at each wavevector, the first 6 carry 19, 27, 27, 11, 12 and 3%, and the other 6 together 0%.", "These are the 8 modes with the largest shares of the heat on this mesh of 3,971 wavevectors, each with its number of equivalent wavevectors, its frequency, speed and lifetime, and their joint share: branch 3 at q = (1/19, 0, 0), ×6, 12 cm⁻¹, 2.6 km/s, 90 ps, 4.9%; branch 3 at q = (1/19, 0, 1/11), ×12, 16 cm⁻¹, 2.6 km/s, 47 ps, 4.4%; branch 3 at q = (0, 0, 1/11), ×2, 12 cm⁻¹, 2.9 km/s, 130 ps, 3.0%; branch 2 at q = (1/19, 0, 1/11), ×12, 8 cm⁻¹, 1.5 km/s, 63 ps, 2.1%; branch 3 at q = (1/19, 0, 2/11), ×12, 25 cm⁻¹, 2.6 km/s, 18 ps, 1.4%; branch 3 at q = (1/19, 1/19, 1/11), ×12, 23 cm⁻¹, 2.5 km/s, 19 ps, 1.3%; branch 3 at q = (1/19, 1/19, 0), ×6, 20 cm⁻¹, 2.5 km/s, 28 ps, 1.1%; branch 2 at q = (1/19, 0, 0), ×6, 6 cm⁻¹, 1.3 km/s, 75 ps, 1.1%. The modes nearest Γ also stand for the longer waves that the mesh misses, so their shares, and those of the lowest frequencies, depend on the mesh. The four-phonon rates are sampled at random, so the lifetime and share of a mode that is scattered mostly that way can be far off.", "It would be 142% higher without four-phonon scattering, the same with one isotope of each element, and 5% lower by relaxation times, which treat every collision as resisting the flow. The rise without four-phonon scattering is more than those collisions' share suggests, partly since it rests on modes with little other scattering, which are sampled coarsely. Tunnelling between modes gives 11% of it, or 0.13 W/(m K), which is left out of the shares of the heat above. Our own correction for the longest sound waves, which phono3py's mesh samples poorly, gives 7% of the conductivity. In grains of 100 nm, whose walls scatter every phonon, it is 0.98 W/(m K), or 81% as much. Of the heat in those grains, tunnelling aside, half is carried below 33 cm⁻¹ and nine tenths below 61, and the lowest three branches carry 68%. With the bulk crystal's tunnelling, the conductivity within such a grain is 0.94 W/(m K) along a, 0.94 along b and 1.06 along c. Tunnelling isn't calculated again for the mean values without four-phonon scattering, with one isotope of each element and in grains, but is held at 0.13 W/(m K).", "By the fitted force constants, the lowest optical mode at Γ is 31 cm⁻¹, moving the atoms mostly perpendicular to c, with 95% of its kinetic energy on I; and the lowest mode of the waves that double the cell, at A, is 23 cm⁻¹, moving the atoms mostly perpendicular to c, with 95% of its kinetic energy on I. Under 40 cm⁻¹ the fit can be off by tens of cm⁻¹, and can hide a weak instability.", "At 600 K its phonons are strongly damped. Heat then also shifts their frequencies, which is left out, and can change the value by a third or more.", "A separate calculation of its harmonic spectrum, by frozen waves, found no imaginary mode at its own wavevectors."]}, "run_times": {"this_property": ["Drawing of randomly displaced supercells: 1 s on 4 vCPUs (Intel Xeon).", "r²SCAN+rVV10 single point, 82 runs: from 9 s (16 atoms, 2×2×2 k-mesh) to 23 s (24 atoms, 2×2×2 k-mesh) on 4 vCPUs (AMD EPYC), summing to 19 min.", "r²SCAN+rVV10 single point, 30 runs: from 8 s (28 atoms, 2×2×2 k-mesh) to 14 s (32 atoms, 12 k-points) on 16 vCPUs (AMD EPYC), summing to 5.2 min.", "r²SCAN DFPT permittivity and Born charges with their ground state (4 atoms, 100 k-points, further k-points of its own for the field's response): 14 s on 4 vCPUs (Intel Xeon Platinum 8488C).", "phono3py and FourPhonon, phonon Boltzmann transport with three-phonon scattering and randomly sampled four-phonon processes, after a fit of force constants to given forces (4 atoms, 3,971 three-phonon q-points): 4.0 min on 16 vCPUs (AMD EPYC).", "Together these used 3.8 vCPU-hours."]}}